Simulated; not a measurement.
{"formula": "Ag4V2O7", "space_group": "Pbca", "property": "relaxed structure and ground state", "method": {"name": "BLYP", "program": "dft", "in_general": "The crystal is relaxed with density functional theory in a plane-wave PAW code, using BLYP, a GGA functional, with spin. DFT starts from a learned potential's guess (PET-MAD or PET-OMat) where that lies near the starting structure, and from the starting structure too where the guess goes far. A few collinear magnetic orders are tried wherever a moment survives, and the relaxation keeps the starting symmetry unless such an order lowers it. All this is at 0 K, for perfectly ordered crystals, without zero-point energy, spin–orbit coupling, a Hubbard U or long-range dispersion forces."}, "values": {"volume_Å3_per_atom": 18.93, "density_g_per_cm3": 4.35, "formation_energy_eV_per_atom": -1.494, "band_gap_eV": 1.77, "least_direct_gap_eV": 1.78, "magnetic_order": "none"}, "structure": {"cell": {"a": 12.077, "b": 16.903, "c": 19.291}, "sites": [["Ag", "8c", -0.0069, 0.142, 0.0938], ["Ag", "8c", -0.0018, 0.621, 0.9026], ["Ag", "8c", 0.0089, 0.1416, 0.4279], ["Ag", "8c", 0.0182, 0.174, 0.9118], ["Ag", "8c", 0.2467, 0.0618, 0.6778], ["Ag", "8c", 0.2714, 0.0541, 0.3396], ["Ag", "8c", 0.254, 0.1931, 0.8312], ["Ag", "8c", 0.2589, 0.2335, 0.1544], ["V", "8c", -0.0208, 0.7612, 0.7455], ["V", "8c", 0.0212, 0.0364, 0.2557], ["V", "8c", 0.2515, -0.0879, 1.0101], ["V", "8c", 0.2409, 0.8769, 0.5021], ["O", "8c", 0.0454, 0.0227, 0.6875], ["O", "8c", -0.0163, 0.639, 0.2119], ["O", "8c", 0.0442, 0.5379, 0.3235], ["O", "8c", 0.043, 0.7402, 0.3238], ["O", "8c", 0.05, 0.702, 0.6884], ["O", "8c", 0.1655, 0.6687, 0.068], ["O", "8c", 0.1266, 0.1578, 0.0027], ["O", "8c", 0.1595, 0.2307, 0.7437], ["O", "8c", 0.242, 0.519, 0.017], ["O", "8c", 0.182, 0.115, 0.4334], ["O", "8c", 0.119, 0.617, 0.5056], ["O", "8c", 0.1601, 0.0099, 0.2495], ["O", "8c", 0.1869, 0.1281, 0.584], ["O", "8c", 0.1769, 0.6411, 0.9232]], "relaxed_in": "BLYP", "starting_structure": "a measured one from the Crystallography Open Database", "before_relaxation": {"space_group": "Pbca", "cell": {"a": 10.89, "b": 13.925, "c": 18.82}, "sites": [["Ag", "8c", 0.0009, 0.1409, 0.0898], ["Ag", "8c", 0.0018, 0.6235, 0.9165], ["Ag", "8c", 0.0091, 0.1146, 0.4176], ["Ag", "8c", 0.009, 0.1303, 0.9141], ["Ag", "8c", 0.2228, 0.1011, 0.6733], ["Ag", "8c", 0.2485, 0.1221, 0.3294], ["Ag", "8c", 0.2493, 0.1295, 0.8355], ["Ag", "8c", 0.2488, 0.1576, 0.161], ["V", "8c", 0.0142, 0.7493, 0.743], ["V", "8c", 0.0174, 0.0166, 0.2421], ["V", "8c", 0.2451, 0.0032, 0.9981], ["V", "8c", 0.2446, 0.7291, 0.5012], ["O", "8c", 0.01, 0.0818, 0.7089], ["O", "8c", 0.032, 0.622, 0.2105], ["O", "8c", 0.065, 0.5067, 0.3347], ["O", "8c", 0.085, 0.74, 0.324], ["O", "8c", 0.095, 0.6945, 0.6786], ["O", "8c", 0.127, 0.6926, 0.0009], ["O", "8c", 0.132, 0.0846, 0.0049], ["O", "8c", 0.144, 0.2381, 0.7584], ["O", "8c", 0.159, 0.5031, 0.0694], ["O", "8c", 0.168, 0.232, 0.4251], ["O", "8c", 0.168, 0.6114, 0.5003], ["O", "8c", 0.172, 0.0289, 0.2271], ["O", "8c", 0.172, 0.2333, 0.5783], ["O", "8c", 0.179, 0.5078, 0.9175]]}}, "measured": ["The calculation began from the structure of COD 1007100 (Masse et al., Acta Crystallographica C (39,1983-), 1983)."], "notes_on_the_results": {"notes": ["Relaxed Ag₄V₂O₇: space group Pbca, 208 atoms in the primitive cell, 18.93 Å³ per atom, 4.35 g/cm³", "Neighbours: Ag1 has 4 O at 2.34 to 2.42 Å [AgO₄, with angles of 79 to 134°]. Ag2 has 4 O (3 at 2.22 to 2.46 and 1 at 2.85 Å) [AgO₄, with angles of 78 to 159°]. Ag3 has 3 O (1 at 2.14, 1 at 2.16 and 1 at 2.70 Å, the nearest two 175° apart) and 1 Ag at 3.13 Å [AgO₃, flat, with angles of 91, 94 and 175°]. Ag4 has 3 O (1 at 2.15, 1 at 2.20 and 1 at 2.49 Å, the nearest two 165° apart) and 1 Ag at 3.13 Å [AgO₃, flat, with angles of 81, 114 and 165°]. Ag5 and Ag7 have 3 O (2 at 2.13 to 2.25 and 1 at 2.53 to 2.70 Å, the nearest two 165 to 169° apart) [AgO₃, with angles of 82 to 169°]. Ag6 has 3 O (1 at 2.27, 1 at 2.32 and 1 at 2.35 Å) [AgO₃ trigonal plane]. Ag8 has 4 O (2 at 2.18 to 2.19 and 2 at 2.64 to 2.84 Å, the nearest two 165° apart) [AgO₄, with angles of 89 to 165°]. V1, V2, V3 and V4 have 4 O at 1.68 to 1.84 Å [VO₄ tetrahedron, angles 106 to 113°]. O1, O3, O7 and O11 have 1 V at 1.68 to 1.72 Å and 2 Ag at 2.20 to 2.53 Å. O2 has 2 V at 1.81 and 1.84 Å (139° apart) and 1 Ag at 2.70 Å. O4 has 1 V at 1.69 Å and 3 Ag (1 at 2.34, 1 at 2.70 and 1 at 2.85 Å). O5 has 1 V at 1.72 Å and 2 Ag at 2.15 and 2.64 Å. O6, O8, O10, O12 and O14 have 1 V at 1.73 to 1.77 Å and 2 Ag at 2.13 to 2.35 Å. O9 has 2 V at 1.78 and 1.81 Å (166° apart). O13 has 1 V at 1.75 Å and 3 Ag (2 at 2.25 and 1 at 2.84 Å). The shortest Ag–V distance is 3.27 Å and V–V 3.42 Å.", "DFT ends in this structure from the starting structure. From a learned potential's guess it ends with 208 of the 208 atoms over 0.15 Å from their places here, by up to 3.14 Å for O, in a cell that is strained by up to 9%. That is 1507 meV higher for all 208 atoms together, though on another k-mesh.", "Formation energy: −1.494 eV per atom, from fcc Ag (space group Fm-3m), bcc V (space group Im-3m) and O₂ molecules.", "Magnetism: no moments survive from a start with parallel spins.", "Band gap (BLYP): 1.77 eV, indirect, from a point near k = (0.34, 0, 0) to Γ. At their nearest, the two edges' k-points lie 0.18 Å⁻¹ apart. The least direct gap is 1.78 eV, at Γ. Here k is in the reciprocal axes of the conventional cell."]}, "run_times": {"this_calculation": ["The learned potential PET-OMat, first guess at the structure, which DFT may not use (208 atoms): 1.9 min on 4 vCPUs (AMD EPYC).", "BLYP single point, 4 runs (208 atoms): from 2.3 min (12 k-points) to 6.5 min (4 k-points, spin-polarised) on 16 vCPUs, summing to 18 min.", "BLYP relaxation, 5 runs (208 atoms): from 79 s (2 k-points, 2 steps) to 16 min (4 k-points, 16 steps) on 16 vCPUs, summing to 36 min.", "BLYP single point with band energies, 3 runs (208 atoms, 4 k-points): from 2.1 min (bands at 6 k-points) to 3.0 min (bands at 10 k-points) on 16 vCPUs (AMD EPYC), summing to 7.8 min.", "Together these used 16 vCPU-hours."]}}